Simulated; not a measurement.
{"formula": "MgZr2O5", "space_group": "Cmcm", "property": "quasiparticle band gap", "method": {"name": "G₀W₀ from r²SCAN, without phonons or spin–orbit coupling, but for the values that name the coupling", "program": "dft", "known_error": "In our tests on 47 oxides of early transition metals, G₀W₀ from r²SCAN was nearly always too wide: by 0.3 eV on average against ten band gaps, and by 1.2 against 37 edges of absorption. With Ti, V or Cr that is probably partly because our basis is incomplete."}, "notes": ["For the gap with spin–orbit coupling, each band edge is moved as the coupling moves it in r²SCAN.", "Excitons absorb light below this gap: by some tens of meV in a covalent semiconductor, by up to several tenths of an eV in an oxide, and by 1 to 4 eV where molecular ions or separate groups, such as NO₂⁻ or VO₄³⁻, hold them.", "The DFT code gives the quasiparticle levels, and our own scripts extrapolate them in plane waves and k-points and interpolate them onto a denser mesh of k-points.", "Coordinates of k are in the reciprocal axes of the conventional cell."], "structure": {"cell": {"a": 3.975, "b": 10.375, "c": 10.458}, "sites": [["Mg", "4c", 0, 0.185, 0.25], ["Zr", "8f", 0, 0.1369, 0.5691], ["O", "4c", 0, 0.769, 0.25], ["O", "8f", 0, 0.0486, 0.1138], ["O", "8f", 0, 0.3048, 0.069]], "relaxed_in": "r²SCAN", "starting_structure": "a calculated one from the Open Quantum Materials Database"}, "values": {"band_gap_eV": 6.89, "gap_type": "indirect", "valence_top_at": "Γ", "conduction_bottom_at": "zone-boundary point k = (0, 1, 0)", "least_direct_gap_eV": 7.01, "least_direct_gap_at": "zone-boundary point k = (0, 1, 0)", "numerical_error_eV": 0.09, "quasiparticle_weight_at_valence_top": 0.77, "quasiparticle_weight_at_conduction_bottom": 0.81, "gap_between_the_same_states_in_r²SCAN_eV": 4.92, "gap_between_the_same_states_with_bare_exchange_eV": 15.8, "band_gap_with_spin_orbit_eV": 6.89, "least_direct_gap_with_spin_orbit_eV": 7.01}, "ground_state": {"method": "r²SCAN", "program": "dft", "energy_above_hull_meV_per_atom": 54, "band_gap_eV": 4.92, "magnetic_order": "none"}, "notes_on_the_results": {"notes": ["On 24 k-points, with the screening and the empty bands cut off at 100 eV, G₀W₀'s gap is an unconverged 6.51 eV. Extrapolating the mesh, from 12 and 24 points, changes that by −0.01 eV. Extrapolating the basis, by runs with harder PAW files and cutoffs of up to 260 eV on a coarser mesh, and by a remainder that is fitted to higher cutoffs in small cells, changes it by +0.39 eV. The numerical error is about ±0.09 eV, mostly from the basis.", "Spin–orbit coupling changes r²SCAN's gap by under 0.02 eV."]}, "run_times": {"this_property": ["G₀W₀@r²SCAN quasiparticle energies with their ground state, 5 runs (16 atoms): from 15 s (4 k-points, 554 bands, 100 eV screening cutoff) to 80 s (24 k-points, 554 bands, 100 eV screening cutoff) on 4 vCPUs (AMD EPYC), summing to 3.4 min.", "G₀W₀@r²SCAN quasiparticle energies with their ground state (16 atoms, 4 k-points, 2,117 bands, 260 eV screening cutoff): 45 s on 16 vCPUs (AMD EPYC).", "r²SCAN single point with band energies, 2 runs (16 atoms, 48 k-points): 7 s (bands at 1 k-point) and 8 s (bands at 9 k-points) on 4 vCPUs (AMD EPYC).", "r²SCAN+SOC single point with band energies (16 atoms, 48 k-points, with a search for the band edges over many further k-points): 12 s on 16 vCPUs (AMD EPYC).", "Together these used 30 vCPU-minutes."]}}